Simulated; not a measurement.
{"formula": "K2Bi(IO3)5", "space_group": "Aem2", "property": "band gap under pressure", "method": {"name": "r²SCAN, from cells of slightly less and more volume with the shape and atoms relaxed, at 0 K", "program": "dft", "known_error": "In our tests of r²SCAN on nine mostly stiff crystals without moments, the gap's dE/d ln V was on average 1.0 eV from the measured one and its dE/dP 7 meV per GPa, though a soft crystal's error per GPa can be many times that."}, "notes": ["The slopes leave out spin–orbit coupling, which can change them.", "The remaining notes are on the crystal's structure and ground state.", "With spin–orbit coupling a gap in r²SCAN is usually too narrow, so it needn't be nearer the real one than the gap without."], "caution": "The crystal's structure or ground state is in some doubt; see the notes after the results.", "values": {"gap_slope_with_pressure_meV_per_GPa": -67.2, "gap_slope_with_log_volume_eV": 2.09, "least_direct_gap_slope_with_log_volume_eV": 2.27, "hydrostatic_bulk_modulus_GPa": 31.1}, "structure": {"cell": {"a": 8.233, "b": 23.176, "c": 8.225}, "sites": [["K", "4a", 0, 0, 0], ["K", "4c", 0.4916, 0.25, 0.0097], ["Bi", "4b", 0.5, 0, 0.4302], ["I", "4c", 0.0498, 0.25, 0.4769], ["I", "8d", 0.2432, 0.1361, 0.7809], ["I", "8d", 0.2654, 0.1055, 0.2683], ["O", "4c", 0.0968, 0.25, 0.6948], ["O", "8d", 0.0624, 0.0778, 0.2456], ["O", "8d", 0.1883, 0.192, 0.4229], ["O", "8d", 0.197, 0.1679, 0.9778], ["O", "8d", 0.286, 0.0634, 0.8538], ["O", "8d", 0.3039, 0.0794, 0.4761], ["O", "8d", 0.381, 0.0423, 0.1875], ["O", "8d", 0.4451, 0.166, 0.7566]], "relaxed_in": "r²SCAN", "starting_structure": "a measured one from the Crystallography Open Database"}, "ground_state": {"method": "r²SCAN", "program": "dft", "energy_above_hull_meV_per_atom": 0, "band_gap_eV": 3.45, "band_gap_with_spin_orbit_eV": 3.11, "magnetic_order": "none"}, "notes_on_the_results": {"notes": ["With 2% less and more volume (steps of 0.02 in ln V), and the shape and atoms relaxed, the pressure changes by +0.67 and −0.58 GPa, which is a bulk modulus of 31.1 GPa. Each 1% of volume changes a by 0.44%, b by 0.14% and c by 0.42%.", "The r²SCAN gap changes by −44 meV when squeezed and by +39 meV when stretched, so dE/d ln V is 2.09 eV and dE/dP is −67.2 meV per GPa.", "The least direct gap changes by −48 meV when squeezed and by +43 meV when stretched, so its dE/d ln V is 2.27 eV and its dE/dP is −73.0 meV per GPa.", "The remaining notes are on the crystal's structure and ground state.", "The ground state's band edges weren't searched for again with spin–orbit coupling, so its gap with that may be too wide.", "Without spin–orbit coupling, a wide gap in r²SCAN of an oxide of Bi is typically within about 10% of the measured edge of absorption."]}, "run_times": {"this_property": ["r²SCAN relaxation in a fixed cell, 6 runs (46 atoms, 75 k-points): from 56 s (6 steps) to 4.5 min (5 steps) on 16 vCPUs, summing to 15 min.", "r²SCAN single point with band energies, 3 runs (46 atoms, 15 k-points): from 31 s (bands at 18 k-points) to 50 s (bands at 19 k-points) on 16 vCPUs (Intel Xeon), summing to 2.2 min.", "Together these used 4.6 vCPU-hours."]}}